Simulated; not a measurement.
{"formula": "CuHgCr4S8", "space_group": "F-43m", "property": "orbital make-up of the electronic states", "method": {"name": "r²SCAN, with Löwdin's projections of the states", "program": "our DFT code", "known_error": "In our tests on 61 crystals, our DFT code and VASP agreed within 0.05 eV on a centre and 1 point on a share nine times in ten, but another choice of orbitals often changes a share by 10 to 60% of itself, and typically moves a centre by 0.1 eV, or by 0.3 for an early metal's d and 0.7 for a metal's p."}, "notes": ["Our DFT code projects the states on free atoms' orbitals, made orthogonal by Löwdin's method, and our own script averages over energy, so counts and shares are approximate.", "A shell's centre is the mean energy of the middle 80% of its filled states, over all its element's atoms, and its marks are the means around their 10% and 90% points. Its count includes its share of the bonds, so a formally empty shell has one too.", "Energies are from the Fermi level, and states are counted down to −12 eV, or −17 for Hg 5d, Cr 3d and S 3p. A shell may have gaps between its marks, so its centre is a mean and needn't be a level. Weight in a distant band can pull a mark far out, and the centre too.", "Densities of states are of both spins, and are converged to about 5%, except beside narrow peaks and in dips. Those at the Fermi level are averaged over about 0.1 eV, so beside a steep edge they take in its tail.", "The rest of the states lies in shells that aren't named, such as most elements' outer s, or in no orbital, as between the atoms. Most metals' empty p shells aren't projected on, so their neighbours' counts and shares take in part of that weight.", "These states are calculated without spin–orbit coupling, which would split Hg 5d.", "The remaining notes are on the crystal's structure and ground state.", "Without a U, r²SCAN can turn an insulating sulfide or selenide with moments into a metal, as r²SCAN did GaV₄S₈ in our tests, though most such metals had no gap in HSE06 either.", "r²SCAN can give a metal moments that are too large, or that the real one lacks, and can choose the wrong order."], "values": {"filled_shells": {"Cu 3d": {"electrons_per_atom": 9.6, "centre_eV": -1.92, "lower_mark_eV": -3.6, "upper_mark_eV": -0.7}, "Hg 5d": {"electrons_per_atom": 9.9, "centre_eV": -7.06, "lower_mark_eV": -7.6, "upper_mark_eV": -4.8}, "Cr 3d": {"electrons_per_atom": 4.7, "centre_eV": -2.24, "lower_mark_eV": -5.5, "upper_mark_eV": -0.8}, "S 3p": {"electrons_per_atom": 4.7, "centre_eV": -3.18, "lower_mark_eV": -5.5, "upper_mark_eV": -1.0}}, "states_at_the_fermi_level_per_eV_per_atom": 0.38, "mean_states_per_eV_per_atom_in_ranges_from_the_fermi_level": {"−1.5 to 0 eV": 0.84, "−0.3 to 0 eV": 0.36, "0 to 0.3 eV": 0.24, "0 to 1.5 eV": 0.062}, "shares_at_the_fermi_level_percent": {"S 3p": 58, "Cr 3d": 24, "Cu 3d": 14, "Hg 5d": 1, "the rest": 4}, "states_at_the_fermi_level_per_eV_per_atom_of_its_element": {"Cu 3d": 0.75, "Hg 5d": 0.058, "Cr 3d": 0.32, "S 3p": 0.39}}, "structure": {"cell": {"a": 10.077}, "sites": [["Cu", "4a", 0, 0, 0], ["Hg", "4c", 0.25, 0.25, 0.25], ["Cr", "16e", 0.6273, 0.6273, 0.6273], ["S", "16e", 0.3908, 0.3908, 0.3908], ["S", "16e", 0.8671, 0.8671, 0.8671]], "relaxed_in": "r²SCAN", "starting_structure": "a calculated one, made by putting other elements into a structure from the Materials Project or the Crystallography Open Database and relaxing it with the learned potential PET-OMat"}, "ground_state": {"method": "r²SCAN", "program": "our DFT code", "energy_above_hull_meV_per_atom": 22, "magnetic_order": "ferromagnetic"}, "notes_on_the_results": {"notes": ["Within 1.5 eV of the Fermi level the density of states, per eV and atom and averaged over about 0.1 eV, is highest (1.51) at −1.30 eV. It stays above half of that from −2.33 to −0.78 eV, which reaches beyond those 1.5 eV. Unaveraged, it is under 0.002, as in a gap or a very light band, from about +0.28 to +0.73 eV.", "The remaining notes are on the crystal's structure and ground state.", "The ground state's Fermi level lies about 0.2 eV below a gap of about 0.4 eV, with 1 hole between them for every 14 atoms."]}, "run_times": {"this_property": ["Our DFT code, r²SCAN single point with density of states (14 atoms, 6×6×6 k-mesh, 12×12×12 k-mesh for the density of states, spin-polarised): 64 s on 16 vCPUs (Intel Xeon)."]}}